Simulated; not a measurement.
{"formula": "Ag2HgSiSe2S2", "space_group": "Fmm2", "property": "spontaneous polarisation and its reversal", "method": {"name": "r²SCAN, with a search for a non-polar structure from which the Berry phase could be followed, at 0 K", "program": "The DFT code, with our own scripts for that search", "known_error": "The error of these figures isn't known, since our tests against measurement counted no such run."}, "notes": ["Of four far references that were found, DFT was given only the one that a learned potential, PET-OMat, chose after relaxing each itself. No value here is the potential's.", "References were sought only in the crystal's primitive cell. An antipolar order that needs a larger cell wasn't tried, and could lie far lower, even below the crystal.", "The search can miss a real ferroelectric, as in our tests it did NaNO₂, which reverses by turning its groups.", "The values leave out spin–orbit coupling.", "The remaining notes are on the crystal's structure and ground state.", "r²SCAN puts Cu's and Ag's filled d levels too high, so such a compound's gap is typically 0.6 to 1.1 eV too narrow, and can close."], "caution": "Some of these results are doubtful; see the notes after them.", "values": {"spontaneous_polarisation_μC_per_cm2": null, "switching_barrier_upper_bound_meV_per_atom": null, "polar_well_depth_upper_bound_meV_per_atom": null, "ideal_switching_field_upper_bound_MV_per_cm": null}, "structure": {"cell": {"a": 8.013, "b": 8.198, "c": 11.757}, "sites": [["Ag", "8b", 0.25, 0.25, 0], ["Hg", "4a", 0, 0, 0.2456], ["Si", "4a", 0, 0, 0.7285], ["Se", "8c", 0, 0.2166, 0.8525], ["S", "8d", 0.2166, 0, 0.6229]], "relaxed_in": "r²SCAN", "starting_structure": "a calculated one from the Open Quantum Materials Database"}, "ground_state": {"method": "r²SCAN", "program": "dft", "energy_above_hull_meV_per_atom": 41, "magnetic_order": "none"}, "notes_on_the_results": {"notes": ["This run failed a check, so its figures are only in these notes, as calculated, and aren't given as values. The non-polar structure that was found is so distant that, without a firm path to it, it says little of the polar well.", "No polarisation or barrier is given. The reference is a non-polar structure halfway to the reversed crystal, but it has no gap, or one under 0.15 eV, in r²SCAN (whose gaps are usually too narrow). Each atom is taken straight to a nearby place of its kind in the reversed copy, so routes on which a group turns far, and most on which layers slide, aren't tried.", "Relaxed with its symmetry held, the reference has space group C2/m, and came out 386 meV per atom above the crystal.", "With its own axes and origin, it has a = 7.587 Å, b = 7.847 Å, c = 6.796 Å and beta = 111.37°, with Ag at 4e (0.25, 0.25, 0), Hg at 2c (0, 0, 0.5), Si at 2d (0, 0.5, 0.5), Se at 4f (0.25, 0.25, 0.5) and S at 4i (0.4145, 0, 0.1603).", "The reference lies so high that it says little of how firmly the crystal is polar, and no depth is given for the polar well.", "The search found only far references, which take a large shear, or a shift of over 1.2 Å for some atom or 0.56 Å as a root mean square. A real crystal may well not switch by so long a route."]}, "run_times": {"this_property": ["The learned potential PET-OMat, screening of polarisation-switching paths (8 atoms, 4 paths): 17 s on 4 vCPUs (AMD EPYC).", "r²SCAN relaxation, 2 runs (8 atoms): 19 s (245 k-points, 7 steps) and 22 s (100 k-points, 16 steps) on 16 vCPUs (Intel Xeon).", "r²SCAN single point (8 atoms, 486 k-points): 14 s on 16 vCPUs (Intel Xeon).", "Together these used 16 vCPU-minutes."]}}